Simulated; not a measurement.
{"formula": "Rb3SmTm2S6", "space_group": "C2/m", "property": "effective masses", "method": {"name": "r²SCAN+rVV10 without spin–orbit coupling or phonons, as the bare bands' conductivity masses, averaged over each edge's carriers at 300 K", "program": "Our DFT code and BoltzTraP2 26.3.1", "known_error": "We have no test with 4f electrons in the core, and in our tests against HSE06 with spin–orbit coupling, r²SCAN's mean masses were 8% off for the electrons of 12 semiconductors and 13% off for the holes of nine, which were mostly too light."}, "notes": ["A carrier's mass is the harmonic mean over directions.", "The distance to the next band is the least at one k-point, among the states within 0.1 eV of the edge.", "Real 4f levels, which are left out, can lie within the gap, and then take the place of a band edge.", "Coordinates of k are in the reciprocal axes of the conventional cell.", "The remaining notes are on the crystal's structure and ground state.", "Sm and Tm are calculated as trivalent, with their 4f electrons held in the core, so those moments and levels are left out. Their PAW files are pslibrary's, regenerated with an added f projector that was set by agreement with VASP.", "Sm's empty 4f level may really lie below the conduction band, and narrow the gap. Tm's empty 4f level may really lie below the conduction band, and narrow the gap.", "The gap in r²SCAN+rVV10 is usually too narrow, unless a real 4f level lies inside it."], "values": {"electron_mass_mₑ": 0.54, "electron_masses_by_direction_mₑ": {"along b": 0.49, "along a": 0.49, "normal to the ab plane": 0.67}, "electron_density_of_states_mass_mₑ": 1.3, "effective_density_of_conduction_states_at_300_K_per_cm3": 3.8e+19, "conduction_bottom_at": "zone-boundary point k = (0, 1, 0)", "distance_to_the_next_conduction_band_eV": 0.48, "hole_mass_mₑ": 0.9, "hole_masses_by_direction_mₑ": {"along a": 0.64, "along b": 0.64, "normal to the ab plane": 4.5}, "hole_density_of_states_mass_mₑ": 1.7, "effective_density_of_valence_states_at_300_K_per_cm3": 5.7e+19, "valence_top_at": "Γ", "distance_to_the_next_valence_band_eV": 0.0}, "structure": {"cell": {"a": 6.98, "b": 12.089, "c": 7.957, "beta": 107.02}, "sites": [["Rb", "2a", 0, 0, 0], ["Rb", "4g", 0, 0.3352, 0], ["Sm", "2d", 0, 0.5, 0.5], ["Tm", "4h", 0, 0.1668, 0.5], ["S", "4i", 0.222, 0, 0.6928], ["S", "8j", 0.2357, 0.3288, 0.6935]], "relaxed_in": "r²SCAN+rVV10", "starting_structure": "a calculated one from the Alexandria database"}, "ground_state": {"method": "r²SCAN+rVV10", "program": "our DFT code", "energy_above_hull_meV_per_atom": 3, "magnetic_order_without_4f_moments": "none"}, "notes_on_the_results": {"notes": ["Two bands meet at the valence top, to within 5 meV."]}, "run_times": {"this_property": ["Our DFT code, r²SCAN+rVV10 single point with band energies, 6 runs (12 atoms, 30 k-points): from 10 s (bands at 55 k-points) to 44 s (bands at 320 k-points) on 16 vCPUs (Intel Xeon), summing to 2.6 min.", "BoltzTraP2, band interpolation and Boltzmann transport (12 atoms, 6 bands, 671 irreducible k-points): 30 s on 4 vCPUs (AMD EPYC).", "Together these used 43 vCPU-minutes."]}}